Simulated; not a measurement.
{"series": "Permittivity and gap: anatase TiO₂ with n times 1 Ba for Ti and 2 interstitial H, in the lowest arrangement found, stress-free", "what_changes": "the share", "about": "These values are gathered from the members' own records, and the series may have further members that aren't given here. A pair of members is compared in the methods that have both. The methods disagree on it if two put it in opposite orders, each by more than any stated margin, and it's otherwise too close to tell if one is within that margin. Signs are counted likewise. A percentage is null where the mean size is within the margin. Agreement between methods doesn't show that they're right.", "quantities": [{"quantity": "1000 over the mean static permittivity", "methods_and_checks": [{"for": ["n = 0"], "about": "DFT in VASP at 0 K, in small ordered cells, from structures that the learned potential PET-MAD proposed. Each functional has its own relaxations. A ferroelectric cell's permittivity is that of one frozen domain. So a dopant or strain that makes it more polar can lower it here, and yet raise it at room temperature, by bringing the Curie point nearer. No such permittivity has a check against measurements. Of the checks against measurements that bear on such cells, r²SCAN+rVV10 passed 1 and missed 2, as the members' records say."}, {"for": ["n = 1 in 16 formula units, Ti₁₅BaH₂O₃₂", "n = 1 in 8 formula units, Ti₇BaH₂O₁₆"], "about": "DFT in VASP at 0 K, in small ordered cells, from structures that the learned potential PET-MAD proposed. Each functional has its own relaxations. A ferroelectric cell's permittivity is that of one frozen domain. So a dopant or strain that makes it more polar can lower it here, and yet raise it at room temperature, by bringing the Curie point nearer. No such permittivity has a check against measurements. Of the checks against measurements that bear on such cells, r²SCAN+rVV10 passed 1 and missed 3, as the members' records say. It missed the check of changes with doping and alloying. A doped cell is one arrangement in one shape of cell, either of which can decide the sign of a change."}], "members": [{"member": "n = 0", "r²SCAN+rVV10": 21.0, "PBEsol": 19.3, "LDA": 22.4}, {"member": "n = 1 in 16 formula units, Ti₁₅BaH₂O₃₂", "note": "By formal charges, its ions' shifts give a polarisation in µC/cm² of 2.5 in r²SCAN+rVV10, 3 in PBEsol and 2.4 in the LDA.", "r²SCAN+rVV10": 26.6, "PBEsol": 25.1, "LDA": 29.1}, {"member": "n = 1 in 8 formula units, Ti₇BaH₂O₁₆", "note": "By formal charges, its ions' shifts give a polarisation in µC/cm² of 13.5 in r²SCAN+rVV10, 9.8 in PBEsol and 3.6 in the LDA. The anatase cell ends in a different form in each functional, so their values are for different structures, in which some distances differ by about 2.0 Å or more, even at one volume. Its own record lists a doubt.", "r²SCAN+rVV10": 27.0, "PBEsol": 25.1, "LDA": 33.0}], "agreement": {"margin": 0.4, "all methods": {"on_each_member's_sign": {"agree": 3, "disagree": 0}, "on_each_pair's_order": {"agree": 2, "disagree": 0, "too_close_to_tell": 1}}, "PBEsol against r²SCAN+rVV10": {"on_each_member's_sign": {"agree": 3, "disagree": 0}, "on_each_pair's_order": {"agree": 2, "disagree": 0, "too_close_to_tell": 1}, "mean_difference": -1.7, "mean_absolute_difference_as_percent_of_the_mean_size": 6.8, "mean_absolute_difference_in_changes_between_members_as_percent_of_their_mean_size": 6.7}, "LDA against r²SCAN+rVV10": {"on_each_member's_sign": {"agree": 3, "disagree": 0}, "on_each_pair's_order": {"agree": 2, "disagree": 0, "too_close_to_tell": 1}, "mean_difference": 3.3, "mean_absolute_difference_as_percent_of_the_mean_size": 13.3, "mean_absolute_difference_in_changes_between_members_as_percent_of_their_mean_size": 76.7}}}, {"quantity": "the permittivity between fields of ±1 MV/cm along the most polarisable axis", "methods_and_checks": [{"for": ["n = 0"], "about": "DFT in VASP at 0 K, in small ordered cells, from structures that the learned potential PET-MAD proposed. Each functional has its own relaxations. Of the checks against measurements that bear on such cells, r²SCAN+rVV10 passed none and missed 1, as the members' records say."}, {"for": ["n = 1 in 16 formula units, Ti₁₅BaH₂O₃₂", "n = 1 in 8 formula units, Ti₇BaH₂O₁₆"], "about": "DFT in VASP at 0 K, in small ordered cells, from structures that the learned potential PET-MAD proposed. Each functional has its own relaxations. Of the checks against measurements that bear on such cells, r²SCAN+rVV10 passed none and missed 1, as the members' records say. A doped cell is one arrangement in one shape of cell, either of which can decide the sign of a change."}], "members": [{"member": "n = 0", "r²SCAN+rVV10": 57.3, "PBEsol": 62.6, "LDA": 53.1}, {"member": "n = 1 in 16 formula units, Ti₁₅BaH₂O₃₂", "r²SCAN+rVV10": 41.7, "PBEsol": 44.3, "LDA": 37.8}, {"member": "n = 1 in 8 formula units, Ti₇BaH₂O₁₆", "note": "The anatase cell ends in a different form in each functional, so their values are for different structures, in which some distances differ by about 2.0 Å or more, even at one volume. Its own record lists a doubt.", "r²SCAN+rVV10": 46.8, "PBEsol": 50.0, "LDA": 33.0}], "agreement": {"margin": 1.6, "all methods": {"on_each_member's_sign": {"agree": 3, "disagree": 0}, "on_each_pair's_order": {"agree": 2, "disagree": 1}}, "PBEsol against r²SCAN+rVV10": {"on_each_member's_sign": {"agree": 3, "disagree": 0}, "on_each_pair's_order": {"agree": 3, "disagree": 0}, "mean_difference": 3.7, "mean_absolute_difference_as_percent_of_the_mean_size": 7.6, "mean_absolute_difference_in_changes_between_members_as_percent_of_their_mean_size": 17.3}, "LDA against r²SCAN+rVV10": {"on_each_member's_sign": {"agree": 3, "disagree": 0}, "on_each_pair's_order": {"agree": 2, "disagree": 1}, "mean_difference": -7.3, "mean_absolute_difference_as_percent_of_the_mean_size": 15.0, "mean_absolute_difference_in_changes_between_members_as_percent_of_their_mean_size": 63.5}}}, {"quantity": "the gap, in eV", "methods_and_checks": [{"for": ["n = 0"], "about": "DFT in VASP at 0 K, in small ordered cells, from structures that the learned potential PET-MAD proposed. Each functional has its own relaxations, but for the hybrids and any G₀W₀, which are on the r²SCAN+rVV10 structures. Of the checks against measurements that bear on such cells, HSE06 passed 1 and missed none, as the members' records say."}, {"for": ["n = 1 in 16 formula units, Ti₁₅BaH₂O₃₂", "n = 1 in 8 formula units, Ti₇BaH₂O₁₆"], "about": "DFT in VASP at 0 K, in small ordered cells, from structures that the learned potential PET-MAD proposed. Each functional has its own relaxations, but for the hybrids and any G₀W₀, which are on the r²SCAN+rVV10 structures. Of the checks against measurements that bear on such cells, HSE06 passed 1 and missed none, as the members' records say. A doped cell is one arrangement in one shape of cell, either of which can decide the sign of a change."}], "members": [{"member": "n = 0", "r²SCAN+rVV10": 2.55, "PBEsol": 2.14, "LDA": 2.11, "HSE06": 3.69, "dielectric-dependent hybrid": 3.5, "G₀W₀": 3.91}, {"member": "n = 1 in 16 formula units, Ti₁₅BaH₂O₃₂", "r²SCAN+rVV10": 2.44, "PBEsol": 2.05, "LDA": 2.07, "HSE06": 3.64, "dielectric-dependent hybrid": 3.55}, {"member": "n = 1 in 8 formula units, Ti₇BaH₂O₁₆", "note": "The anatase cell ends in a different form in each functional, so their values are for different structures, in which some distances differ by about 2.0 Å or more, even at one volume. Its own record lists a doubt.", "r²SCAN+rVV10": 2.2, "PBEsol": 1.81, "LDA": 2.09, "HSE06": 3.4, "dielectric-dependent hybrid": 3.41}], "agreement": {"margin": 0.02, "all methods": {"on_each_member's_sign": {"agree": 3, "disagree": 0}, "on_each_pair's_order": {"agree": 0, "disagree": 1, "too_close_to_tell": 2}}, "PBEsol against r²SCAN+rVV10": {"on_each_member's_sign": {"agree": 3, "disagree": 0}, "on_each_pair's_order": {"agree": 3, "disagree": 0}, "mean_difference": -0.397, "mean_absolute_difference_as_percent_of_the_mean_size": 16.6, "mean_absolute_difference_in_changes_between_members_as_percent_of_their_mean_size": 5.7}, "LDA against r²SCAN+rVV10": {"on_each_member's_sign": {"agree": 3, "disagree": 0}, "on_each_pair's_order": {"agree": 1, "disagree": 0, "too_close_to_tell": 2}, "mean_difference": -0.307, "mean_absolute_difference_as_percent_of_the_mean_size": 12.8, "mean_absolute_difference_in_changes_between_members_as_percent_of_their_mean_size": 94.3}, "HSE06 against r²SCAN+rVV10": {"on_each_member's_sign": {"agree": 3, "disagree": 0}, "on_each_pair's_order": {"agree": 3, "disagree": 0}, "mean_difference": 1.18, "mean_absolute_difference_as_percent_of_the_mean_size": 49.2, "mean_absolute_difference_in_changes_between_members_as_percent_of_their_mean_size": 17.1}, "dielectric-dependent hybrid against r²SCAN+rVV10": {"on_each_member's_sign": {"agree": 3, "disagree": 0}, "on_each_pair's_order": {"agree": 2, "disagree": 1}, "mean_difference": 1.09, "mean_absolute_difference_as_percent_of_the_mean_size": 45.5, "mean_absolute_difference_in_changes_between_members_as_percent_of_their_mean_size": 74.3}}}]}